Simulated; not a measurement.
{"material": "amorphous Y₀.₇P₀.₃O₁.₈ on SiGe", "family": "amorphous insulators on silicon, germanium and other cubic channels", "design": {"channel": "SiGe", "host": "Y", "guest": "P", "share": 0.3, "nitrogen": 0}, "what": "one periodic stack of amorphous Y₀.₇P₀.₃O₁.₈ and SiGe(001), with two interfaces", "formula": "Y28Ge44O88P12Si44", "method": "A stack is periodic, with two abrupt interfaces on SiGe(001), and has no native oxide, interlayer, hydrogen or fixed charge. The insulator has just enough extra anions to take the electrons of the faces' cut bonds. The channel is an unstrained, ordered cell of eight atoms, and not a random alloy. The insulator was melted and quenched between the faces by the learned potential PET-MAD, with every mass set to 25 u, under restraints that keep the channel whole, its back bonds free of anions, the anions apart and the film unpolarised. Then r²SCAN relaxed it for up to about eight steps at one k-point, with the channel's inner planes held, and lined up the two sides by the potentials at their atoms. The insulator's edges are medians over 6 cells of the glass alone, which PET-MAD quenched and r²SCAN relaxed. They are from PBE0 with 1/ε∞ of exact exchange, in one snapshot of PET-MAD's zero-point and 300 K vibrations. The channel's edges are HSE06's at r²SCAN's lattice, with the valence edge raised as spin–orbit coupling raises r²SCAN's. The code is our DFT code, but for the channel's lattice and spin–orbit shift and the glass's ε∞, which are VASP's.", "check_against_measurements": {"summary": "This method failed its check, against internal photoemission from one group on 12 channels and photoemission from seven groups on silicon. Between channels, a change in the insulator's conduction edge over the channel's valence edge was 0.68 eV off (root mean square), where 0.5 was allowed and predicting no change gives 0.70. A change of insulator was 0.69 eV off for electrons, against 0.64, and 0.87 for holes, against 0.92. Without silica, both were about twice as far off as predicting no change. Against internal photoemission, the conduction edges of insulators other than silica lay 0.5 eV too low on silicon, on average, and 0.5 eV too high on germanium. Barriers for holes were 0.7 eV too high on average, and Al₂O₃'s and HfO₂'s on silicon 0.9 to 2.3 eV too high. Nine of the alloy channels weren't compared, SiGe among them. The channel's gap, which the barrier for electrons subtracts, is unchecked, as are the density, the permittivity and the bonds.", "properties": {}}, "caveats": ["The potential feels no long-range field, and it sets where the ions near the interface end up, and so the interface's dipole. Melting eight pairs again in r²SCAN moved their mean barriers by up to 0.7 eV, and the standard errors leave that out.", "A stack has a gap if r²SCAN gives it over 0.3 eV at its one k-point. The others are averaged in, and the mean is unsound if they are the majority.", "By our own rule, a cell is partly crystallised if its cations' strongest Bragg peak is over half a perfect crystal's. Glassy ones have 0.15 to 0.4 of it, and some lie between.", "The hybrid's gaps of these glasses can miss those of real films by about 2 eV either way. Silica's is 9.9 eV against a measured 8.9 (Afanas'ev and Stesmans, 2000)."], "this_stack": {"electron_barrier_ev": 2.697, "hole_barrier_ev": 3.48, "r2scan_gap_at_one_k_point_ev": 0.397}, "mean_of_all_stacks": {"electron_barrier_ev": 2.742, "hole_barrier_ev": 3.435, "percent_with_a_gap": 100.0}, "partly_crystallised": false, "strongest_bragg_peak_of_the_cations": 0.251, "mean_atom_of_the_channel_faces": {"bonds_to_insulator_anions": 2.0, "bonds_to_insulator_cations": 0.0, "bonds_along_the_face": 0.0, "share_with_under_four_bonds": 0.062}, "largest_force_left_ev_angstrom": 0.083, "quench_ps": 13.8, "structure_from_learned_potential": {"lattice_angstrom": [[11.106, 0.0, 0.0], [0.0, 11.106, 0.0], [0.0, 0.0, 31.047]], "sites_fractional": [["Si", 0.0337, 0.013, 0.4497], ["Ge", 0.2354, 0.2419, 0.4539], ["Si", 0.9716, 0.4991, 0.4512], ["Ge", 0.2564, 0.7693, 0.451], ["Si", 0.4839, 0.9733, 0.4534], ["Ge", 0.7766, 0.2771, 0.4386], ["Si", 0.5381, 0.5202, 0.4487], ["Ge", 0.7488, 0.7405, 0.4462], ["Si", 0.1127, 0.379, 0.4072], ["Ge", 0.3813, 0.1238, 0.4078], ["Si", 0.1286, 0.8812, 0.4008], ["Ge", 0.3781, 0.6205, 0.4083], ["Si", 0.624, 0.3824, 0.3984], ["Ge", 0.8926, 0.1193, 0.4032], ["Si", 0.6209, 0.8771, 0.4048], ["Ge", 0.8826, 0.6278, 0.3992], ["Si", 0.0058, 0.2519, 0.3582], ["Ge", 0.2541, 0.006, 0.3579], ["Si", 0.0079, 0.7532, 0.3575], ["Ge", 0.2446, 0.5001, 0.3617], ["Si", 0.5019, 0.2474, 0.3593], ["Ge", 0.7474, 0.0026, 0.36], ["Si", 0.5011, 0.7478, 0.3601], ["Ge", 0.7505, 0.5054, 0.3555], ["Si", 0.1223, 0.125, 0.313], ["Ge", 0.3778, 0.375, 0.313], ["Si", 0.1223, 0.625, 0.313], ["Ge", 0.3778, 0.875, 0.313], ["Si", 0.6223, 0.125, 0.313], ["Ge", 0.8778, 0.375, 0.313], ["Si", 0.6223, 0.625, 0.313], ["Ge", 0.8778, 0.875, 0.313], ["Si", 0.0027, 0.0, 0.2683], ["Ge", 0.2472, 0.25, 0.2683], ["Si", 0.0027, 0.5, 0.2683], ["Ge", 0.2472, 0.75, 0.2683], ["Si", 0.5027, 0.0, 0.2683], ["Ge", 0.7472, 0.25, 0.2683], ["Si", 0.5027, 0.5, 0.2683], ["Ge", 0.7472, 0.75, 0.2683], ["Si", 0.1223, 0.375, 0.2236], ["Ge", 0.3778, 0.125, 0.2236], ["Si", 0.1223, 0.875, 0.2236], ["Ge", 0.3778, 0.625, 0.2236], ["Si", 0.6223, 0.375, 0.2236], ["Ge", 0.8778, 0.125, 0.2236], ["Si", 0.6223, 0.875, 0.2236], ["Ge", 0.8778, 0.625, 0.2236], ["Si", 0.0027, 0.25, 0.1789], ["Ge", 0.2472, 0.0, 0.1789], ["Si", 0.0027, 0.75, 0.1789], ["Ge", 0.2472, 0.5, 0.1789], ["Si", 0.5027, 0.25, 0.1789], ["Ge", 0.7472, 0.0, 0.1789], ["Si", 0.5027, 0.75, 0.1789], ["Ge", 0.7472, 0.5, 0.1789], ["Si", 0.1223, 0.125, 0.1341], ["Ge", 0.3778, 0.375, 0.1341], ["Si", 0.1223, 0.625, 0.1341], ["Ge", 0.3778, 0.875, 0.1341], ["Si", 0.6223, 0.125, 0.1341], ["Ge", 0.8778, 0.375, 0.1341], ["Si", 0.6223, 0.625, 0.1341], ["Ge", 0.8778, 0.875, 0.1341], ["Si", 0.0047, 0.9972, 0.0879], ["Ge", 0.2449, 0.2518, 0.087], ["Si", 0.0028, 0.5026, 0.0893], ["Ge", 0.2469, 0.7495, 0.0887], ["Si", 0.5038, 0.0014, 0.0891], ["Ge", 0.7429, 0.25, 0.0894], ["Si", 0.5051, 0.4991, 0.0889], ["Ge", 0.7475, 0.7529, 0.0871], ["Si", 0.1189, 0.3814, 0.0421], ["Ge", 0.3743, 0.1195, 0.0441], ["Si", 0.1125, 0.8593, 0.042], ["Ge", 0.3921, 0.6339, 0.0453], ["Si", 0.6114, 0.367, 0.0427], ["Ge", 0.8803, 0.1308, 0.0463], ["Si", 0.6269, 0.886, 0.0419], ["Ge", 0.89, 0.636, 0.0432], ["Si", 0.9766, 0.2691, 0.9995], ["Ge", 0.2586, 0.9727, 0.9998], ["Si", 0.0339, 0.7094, 0.9855], ["Ge", 0.2482, 0.5245, 0.0016], ["Si", 0.5065, 0.2216, 0.9964], ["Ge", 0.7405, 0.0346, 0.9951], ["Si", 0.4859, 0.7824, 0.9997], ["Ge", 0.7718, 0.4766, 0.0075], ["O", 0.8668, 0.8252, 0.7062], ["O", 0.2975, 0.302, 0.5586], ["O", 0.7288, 0.5525, 0.5794], ["O", 0.9842, 0.9307, 0.4868], ["P", 0.1715, 0.9368, 0.5947], ["O", 0.1694, 0.8497, 0.8256], ["O", 0.6409, 0.0652, 0.7253], ["O", 0.5175, 0.2319, 0.6914], ["P", 0.3002, 0.5396, 0.8159], ["O", 0.2385, 0.4758, 0.6016], ["O", 0.3676, 0.4198, 0.8121], ["O", 0.2395, 0.2633, 0.8775], ["O", 0.5276, 0.717, 0.8392], ["O", 0.2046, 0.7555, 0.5043], ["Y", 0.3608, 0.0947, 0.9044], ["Y", 0.8582, 0.6701, 0.9144], ["Y", 0.8891, 0.9143, 0.6343], ["Y", 0.4289, 0.4504, 0.5587], ["Y", 0.736, 0.4772, 0.7228], ["P", 0.4743, 0.7422, 0.7961], ["Y", 0.3702, 0.8259, 0.5457], ["O", 0.974, 0.64, 0.7382], ["Y", 0.1174, 0.5264, 0.91], ["O", 0.1249, 0.1219, 0.461], ["Y", 0.9242, 0.2883, 0.6245], ["O", 0.5394, 0.0176, 0.4981], ["O", 0.1749, 0.543, 0.795], ["O", 0.5517, 0.7299, 0.9577], ["O", 0.7299, 0.2675, 0.8382], ["O", 0.5254, 0.4587, 0.4951], ["O", 0.9272, 0.9329, 0.8621], ["O", 0.6839, 0.2718, 0.7477], ["O", 0.5344, 0.8614, 0.5936], ["Y", 0.9851, 0.7642, 0.5242], ["O", 0.2891, 0.0374, 0.8337], ["Y", 0.7225, 0.4026, 0.5304], ["O", 0.0555, 0.1277, 0.8703], ["O", 0.6816, 0.8978, 0.6531], ["O", 0.7264, 0.4938, 0.7948], ["Y", 0.0021, 0.0148, 0.9294], ["O", 0.4841, 0.239, 0.8663], ["O", 0.9231, 0.4953, 0.6181], ["P", 0.6304, 0.9496, 0.6113], ["O", 0.3427, 0.8626, 0.8792], ["O", 0.0574, 0.7617, 0.6732], ["P", 0.5805, 0.1878, 0.732], ["O", 0.7446, 0.8073, 0.8817], ["O", 0.571, 0.4949, 0.8919], ["O", 0.8888, 0.0441, 0.7613], ["O", 0.801, 0.0306, 0.9415], ["O", 0.7505, 0.6075, 0.6563], ["O", 0.7161, 0.9718, 0.8281], ["O", 0.7407, 0.9613, 0.5799], ["Y", 0.6151, 0.2837, 0.6286], ["Y", 0.7382, 0.9142, 0.7531], ["O", 0.248, 0.9893, 0.5588], ["Y", 0.0966, 0.4216, 0.7336], ["O", 0.7852, 0.2657, 0.5765], ["O", 0.4004, 0.643, 0.6645], ["O", 0.5442, 0.4614, 0.7358], ["P", 0.6888, 0.4559, 0.914], ["Y", 0.395, 0.445, 0.6901], ["O", 0.022, 0.1904, 0.96], ["O", 0.1884, 0.0847, 0.7486], ["O", 0.428, 0.2491, 0.953], ["O", 0.9078, 0.3786, 0.7548], ["P", 0.2334, 0.3347, 0.6003], ["O", 0.7702, 0.3313, 0.6706], ["O", 0.2106, 0.0191, 0.947], ["O", 0.1093, 0.2785, 0.6029], ["Y", 0.654, 0.1237, 0.5407], ["O", 0.0386, 0.9064, 0.5817], ["Y", 0.5799, 0.3713, 0.8037], ["O", 0.8077, 0.7569, 0.497], ["P", 0.8077, 0.8811, 0.8454], ["P", 0.1086, 0.2519, 0.8607], ["O", 0.8621, 0.404, 0.4662], ["Y", 0.6624, 0.1557, 0.8902], ["Y", 0.8649, 0.3914, 0.8241], ["O", 0.5788, 0.0795, 0.6112], ["O", 0.8812, 0.7126, 0.5982], ["Y", 0.2174, 0.6451, 0.6428], ["O", 0.3855, 0.8683, 0.4685], ["O", 0.5137, 0.4528, 0.6272], ["O", 0.1679, 0.009, 0.6367], ["O", 0.8431, 0.7975, 0.8068], ["O", 0.3837, 0.8772, 0.9819], ["O", 0.874, 0.3672, 0.986], ["O", 0.2884, 0.5669, 0.864], ["Y", 0.0352, 0.7039, 0.8054], ["O", 0.1088, 0.257, 0.8104], ["O", 0.7146, 0.54, 0.9545], ["Y", 0.863, 0.1985, 0.7173], ["O", 0.5588, 0.7684, 0.7602], ["O", 0.6345, 0.6272, 0.4545], ["O", 0.4931, 0.1881, 0.7707], ["O", 0.6177, 0.1357, 0.9808], ["O", 0.8916, 0.0973, 0.6554], ["O", 0.7967, 0.4915, 0.8855], ["Y", 0.0559, 0.021, 0.7921], ["Y", 0.5398, 0.8238, 0.8986], ["O", 0.6823, 0.3265, 0.928], ["O", 0.2047, 0.5267, 0.6948], ["O", 0.3851, 0.8578, 0.7989], ["O", 0.0127, 0.5824, 0.49], ["O", 0.5318, 0.0118, 0.9026], ["O", 0.0546, 0.8408, 0.7513], ["O", 0.7161, 0.2325, 0.488], ["O", 0.2746, 0.4638, 0.9486], ["O", 0.9821, 0.8112, 0.9512], ["O", 0.3761, 0.6369, 0.7883], ["P", 0.9904, 0.7651, 0.7157], ["O", 0.5669, 0.3023, 0.5583], ["Y", 0.4044, 0.3884, 0.9012], ["Y", 0.5502, 0.6577, 0.624], ["Y", 0.3017, 0.2098, 0.7861], ["O", 0.2673, 0.3123, 0.7304], ["O", 0.2346, 0.8106, 0.6017], ["O", 0.0356, 0.3613, 0.8763], ["Y", 0.1909, 0.1648, 0.6818], ["P", 0.8256, 0.5916, 0.6137], ["O", 0.3047, 0.2906, 0.6409], ["P", 0.2942, 0.8993, 0.836], ["O", 0.4356, 0.6487, 0.5662], ["O", 0.9833, 0.5843, 0.9571], ["O", 0.0359, 0.2744, 0.6907], ["O", 0.1758, 0.6625, 0.9782], ["O", 0.9983, 0.63, 0.8672]]}, "structure_after_r2scan": {"lattice_angstrom": [[11.106, 0.0, 0.0], [0.0, 11.106, 0.0], [0.0, 0.0, 31.047]], "sites_fractional": [["Si", 0.0326, 0.0119, 0.45], ["Ge", 0.2318, 0.2424, 0.4656], ["Si", 0.9714, 0.4938, 0.4526], ["Ge", 0.2554, 0.7697, 0.4498], ["Si", 0.4775, 0.9743, 0.4528], ["Ge", 0.7752, 0.2733, 0.4392], ["Si", 0.5375, 0.5156, 0.4491], ["Ge", 0.7444, 0.7371, 0.4478], ["Si", 0.1192, 0.3737, 0.407], ["Ge", 0.3708, 0.1331, 0.408], ["Si", 0.1277, 0.881, 0.4006], ["Ge", 0.3773, 0.6189, 0.4088], ["Si", 0.6231, 0.3782, 0.3989], ["Ge", 0.8913, 0.119, 0.4036], ["Si", 0.6191, 0.8764, 0.4042], ["Ge", 0.8821, 0.6258, 0.3992], ["Si", 0.006, 0.2523, 0.3589], ["Ge", 0.2549, 0.0061, 0.3585], ["Si", 0.0072, 0.7527, 0.3576], ["Ge", 0.244, 0.4988, 0.3613], ["Si", 0.4998, 0.2452, 0.3592], ["Ge", 0.7473, 0.0017, 0.3599], ["Si", 0.4999, 0.7465, 0.3605], ["Ge", 0.7492, 0.5029, 0.3563], ["Si", 0.1223, 0.125, 0.313], ["Ge", 0.3778, 0.375, 0.313], ["Si", 0.1223, 0.625, 0.313], ["Ge", 0.3778, 0.875, 0.313], ["Si", 0.6223, 0.125, 0.313], ["Ge", 0.8778, 0.375, 0.313], ["Si", 0.6223, 0.625, 0.313], ["Ge", 0.8778, 0.875, 0.313], ["Si", 0.0027, 0.0, 0.2683], ["Ge", 0.2472, 0.25, 0.2683], ["Si", 0.0027, 0.5, 0.2683], ["Ge", 0.2472, 0.75, 0.2683], ["Si", 0.5027, 0.0, 0.2683], ["Ge", 0.7472, 0.25, 0.2683], ["Si", 0.5027, 0.5, 0.2683], ["Ge", 0.7472, 0.75, 0.2683], ["Si", 0.1223, 0.375, 0.2236], ["Ge", 0.3778, 0.125, 0.2236], ["Si", 0.1223, 0.875, 0.2236], ["Ge", 0.3778, 0.625, 0.2236], ["Si", 0.6223, 0.375, 0.2236], ["Ge", 0.8778, 0.125, 0.2236], ["Si", 0.6223, 0.875, 0.2236], ["Ge", 0.8778, 0.625, 0.2236], ["Si", 0.0027, 0.25, 0.1789], ["Ge", 0.2472, 0.0, 0.1789], ["Si", 0.0027, 0.75, 0.1789], ["Ge", 0.2472, 0.5, 0.1789], ["Si", 0.5027, 0.25, 0.1789], ["Ge", 0.7472, 0.0, 0.1789], ["Si", 0.5027, 0.75, 0.1789], ["Ge", 0.7472, 0.5, 0.1789], ["Si", 0.1223, 0.125, 0.1341], ["Ge", 0.3778, 0.375, 0.1341], ["Si", 0.1223, 0.625, 0.1341], ["Ge", 0.3778, 0.875, 0.1341], ["Si", 0.6223, 0.125, 0.1341], ["Ge", 0.8778, 0.375, 0.1341], ["Si", 0.6223, 0.625, 0.1341], ["Ge", 0.8778, 0.875, 0.1341], ["Si", 0.0046, 0.996, 0.0883], ["Ge", 0.2442, 0.2517, 0.0875], ["Si", 0.0011, 0.5026, 0.0895], ["Ge", 0.2467, 0.7487, 0.0889], ["Si", 0.5014, 0.0035, 0.0895], ["Ge", 0.7417, 0.2496, 0.0899], ["Si", 0.5036, 0.4991, 0.0891], ["Ge", 0.7472, 0.7526, 0.0881], ["Si", 0.1164, 0.3792, 0.0426], ["Ge", 0.3695, 0.1179, 0.0434], ["Si", 0.1101, 0.8567, 0.0422], ["Ge", 0.3894, 0.6314, 0.0446], ["Si", 0.608, 0.3646, 0.043], ["Ge", 0.8784, 0.1283, 0.0473], ["Si", 0.626, 0.8863, 0.0438], ["Ge", 0.8834, 0.632, 0.0434], ["Si", 0.9747, 0.2659, 0.0008], ["Ge", 0.2575, 0.9642, 0.0003], ["Si", 0.0221, 0.7099, 0.9879], ["Ge", 0.241, 0.5235, 0.0023], ["Si", 0.5026, 0.2219, 0.9971], ["Ge", 0.7349, 0.0345, 0.9967], ["Si", 0.489, 0.7805, 0.0017], ["Ge", 0.7689, 0.47, 0.0087], ["O", 0.8521, 0.8169, 0.7071], ["O", 0.3017, 0.2802, 0.5649], ["O", 0.7185, 0.5414, 0.5804], ["O", 0.9833, 0.9288, 0.4872], ["P", 0.1631, 0.9229, 0.5977], ["O", 0.1523, 0.8438, 0.8282], ["O", 0.622, 0.0503, 0.725], ["O", 0.5046, 0.2193, 0.6903], ["P", 0.2899, 0.5366, 0.8166], ["O", 0.2316, 0.4624, 0.6016], ["O", 0.3579, 0.4168, 0.8136], ["O", 0.2269, 0.26, 0.8778], ["O", 0.5173, 0.7175, 0.8412], ["O", 0.2001, 0.7512, 0.5028], ["Y", 0.3488, 0.097, 0.9076], ["Y", 0.8425, 0.6688, 0.9164], ["Y", 0.8762, 0.8998, 0.635], ["Y", 0.4198, 0.4359, 0.558], ["Y", 0.7271, 0.4646, 0.7211], ["P", 0.461, 0.7423, 0.7985], ["Y", 0.3591, 0.8131, 0.5466], ["O", 0.9549, 0.6329, 0.7405], ["Y", 0.1065, 0.5322, 0.9125], ["O", 0.1211, 0.1205, 0.4632], ["Y", 0.9167, 0.2744, 0.6249], ["O", 0.5379, 0.0175, 0.4966], ["O", 0.1657, 0.5397, 0.7953], ["O", 0.5616, 0.7301, 0.9605], ["O", 0.717, 0.2616, 0.8366], ["O", 0.5229, 0.4522, 0.4954], ["O", 0.9123, 0.9354, 0.8628], ["O", 0.6705, 0.257, 0.7466], ["O", 0.523, 0.8502, 0.5926], ["Y", 0.9855, 0.7627, 0.5233], ["O", 0.2748, 0.0283, 0.8402], ["Y", 0.7156, 0.3945, 0.5305], ["O", 0.0386, 0.1322, 0.8697], ["O", 0.6694, 0.8831, 0.6519], ["O", 0.7142, 0.4849, 0.7931], ["Y", 0.9919, 0.0132, 0.9302], ["O", 0.4688, 0.2346, 0.8652], ["O", 0.911, 0.4842, 0.6203], ["P", 0.6203, 0.9368, 0.6102], ["O", 0.3249, 0.8433, 0.8821], ["O", 0.0444, 0.7498, 0.6755], ["P", 0.5658, 0.1746, 0.7312], ["O", 0.7312, 0.8103, 0.8843], ["O", 0.5596, 0.4905, 0.8961], ["O", 0.8731, 0.0347, 0.7623], ["O", 0.7939, 0.0288, 0.9432], ["O", 0.7354, 0.5947, 0.6572], ["O", 0.701, 0.971, 0.8296], ["O", 0.7314, 0.9473, 0.5792], ["Y", 0.6074, 0.272, 0.628], ["Y", 0.7224, 0.9047, 0.7543], ["O", 0.2404, 0.976, 0.5621], ["Y", 0.0887, 0.3999, 0.7364], ["O", 0.7773, 0.2562, 0.5773], ["O", 0.3852, 0.6262, 0.6646], ["O", 0.5338, 0.4491, 0.7342], ["P", 0.6811, 0.4493, 0.9146], ["Y", 0.3816, 0.4292, 0.6899], ["O", 0.0206, 0.1863, 0.9614], ["O", 0.1769, 0.0749, 0.7561], ["O", 0.4249, 0.2514, 0.9534], ["O", 0.8959, 0.3653, 0.7544], ["P", 0.2224, 0.3213, 0.6019], ["O", 0.7613, 0.3187, 0.6705], ["O", 0.2039, 0.0113, 0.9483], ["O", 0.0949, 0.2753, 0.5976], ["Y", 0.6532, 0.1148, 0.5406], ["O", 0.0302, 0.8955, 0.5839], ["Y", 0.5675, 0.3629, 0.8008], ["O", 0.8055, 0.7556, 0.498], ["P", 0.7928, 0.8809, 0.8471], ["P", 0.095, 0.2562, 0.8614], ["O", 0.8614, 0.3992, 0.4662], ["Y", 0.6483, 0.1493, 0.8879], ["Y", 0.8514, 0.386, 0.8237], ["O", 0.5715, 0.0677, 0.6107], ["O", 0.8693, 0.7017, 0.6012], ["Y", 0.2019, 0.628, 0.6443], ["O", 0.3804, 0.8697, 0.4686], ["O", 0.5011, 0.438, 0.6269], ["O", 0.1608, 0.9938, 0.6399], ["O", 0.8283, 0.7953, 0.8092], ["O", 0.384, 0.8697, 0.9814], ["O", 0.8704, 0.3614, 0.9868], ["O", 0.2778, 0.5642, 0.8647], ["Y", 0.0215, 0.6954, 0.8066], ["O", 0.0972, 0.2684, 0.8115], ["O", 0.711, 0.5298, 0.9555], ["Y", 0.8517, 0.1857, 0.7173], ["O", 0.5437, 0.771, 0.7623], ["O", 0.6368, 0.6194, 0.4568], ["O", 0.478, 0.1776, 0.7698], ["O", 0.6112, 0.1329, 0.982], ["O", 0.8771, 0.0844, 0.6553], ["O", 0.7829, 0.4904, 0.8843], ["Y", 0.0362, 0.01, 0.7956], ["Y", 0.5229, 0.82, 0.902], ["O", 0.6795, 0.3181, 0.9262], ["O", 0.1896, 0.508, 0.696], ["O", 0.3682, 0.8537, 0.802], ["O", 0.0077, 0.5772, 0.4918], ["O", 0.5159, 0.0081, 0.9034], ["O", 0.0391, 0.8331, 0.7527], ["O", 0.7192, 0.2258, 0.489], ["O", 0.2662, 0.4637, 0.949], ["O", 0.9692, 0.8112, 0.9533], ["O", 0.3683, 0.6329, 0.7897], ["P", 0.9747, 0.7561, 0.7174], ["O", 0.5626, 0.2924, 0.5576], ["Y", 0.392, 0.3885, 0.9003], ["Y", 0.536, 0.6435, 0.6244], ["Y", 0.2925, 0.2006, 0.7923], ["O", 0.2608, 0.2961, 0.7343], ["O", 0.223, 0.7947, 0.6034], ["O", 0.0249, 0.3647, 0.879], ["Y", 0.1875, 0.1436, 0.6883], ["P", 0.8138, 0.5803, 0.6152], ["O", 0.2779, 0.2788, 0.6455], ["P", 0.2775, 0.8902, 0.8401], ["O", 0.4239, 0.6358, 0.5665], ["O", 0.9704, 0.5854, 0.9581], ["O", 0.0301, 0.2525, 0.6922], ["O", 0.164, 0.6588, 0.9797], ["O", 0.9848, 0.6316, 0.8692]]}, "definitions": "The barrier for holes is the channel's valence edge less the insulator's, and that for electrons is the insulator's conduction edge less the channel's. By our own rule, the glass's valence edge passes over one filled level for every 20 anions, which in oxides usually puts it 0.2 to 0.7 eV under the highest, and with nitrogen can put it further. Its conduction edge passes over up to as many empty levels that are spread over fewer than ten atoms.", "run_times": ["r²SCAN and HSE06 on the channel's crystal in our DFT code (8 atoms): 40 s on 16 vCPUs (AMD EPYC).", "melt, quench and vibrations of the glass with PET-MAD, 6 runs (101 atoms): 1,452 to 2,289 s each on 4 vCPUs (AMD EPYC).", "r²SCAN relaxation of the glass in our DFT code, 6 runs (101 atoms): 129 to 437 s each on 16 vCPUs (AMD EPYC).", "levels of the glass in our DFT code, once with HSE06 and twice with dielectric-dependent PBE0, 6 runs (101 atoms): 184 to 382 s each on 16 vCPUs (AMD EPYC).", "melt and quench of the insulator on the channel with PET-MAD, 10 runs (216 atoms): 576 to 1,354 s each on 16 vCPUs (AMD EPYC, Intel Xeon).", "r²SCAN relaxation of the stack in our DFT code, 10 runs (216 atoms): 161 to 466 s each on 16 vCPUs (AMD EPYC, Intel Xeon)."]}